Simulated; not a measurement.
{"formula": "C3H5N13O2", "space_group": "C2/c", "property": "relaxed structure and formation energy", "method": {"name": "r²SCAN+rVV10", "program": "dft", "known_error": "On molecular and organic crystals with hydrogen in our tests, none with a Hubbard U, it put 14 formation energies 0.1 eV per atom below their measured enthalpies, and made volumes 5% too small, on average. Its competing phases and elements may have used any of our builds. Put on one zero, their energies agreed within 0.13 meV per atom in nine of ten, but about one magnetic run in fifty ended in another state."}, "notes": ["A learned potential took the relaxation's first steps, and DFT finished it. No distortion of lower symmetry was looked for, except any that an order of spins or orbitals brings, so the crystal may be unstable against one.", "The hull is built from a list of measured and predicted phases of these elements, in the same method. Most of those were relaxed by a learned potential and then loosely by DFT, which in a few left the potential's cell as it was.", "The formation energy leaves out zero-point energy, which matters with so much hydrogen, and in our tests those of compounds rich in N–H bonds lay 0.06 to 0.19 eV per atom below their measured enthalpies.", "An organic compound can lie far above the hull and still keep, since its bonds change only over high barriers.", "The groups are judged by their atoms' distances, and leave out bonds to metals.", "A label such as C1 counts that element's sites, in the structure's order.", "The formation energy is relative to graphite, H₂ molecules, O₂ molecules and N₂ molecules.", "Our list of phases has no other structure of this formula, so none was compared.", "The gap in r²SCAN+rVV10 is typically 20 to 30% too narrow, by our tests."], "structure": {"cell": {"a": 7.378, "b": 8.993, "c": 13.5, "beta": 98.65}, "sites": [["C", "4e", 0, 0.1323, 0.25], ["C", "8f", 0.0453, 0.4501, 0.9707], ["H", "4a", 0, 0, 0], ["H", "8f", 0.0833, 0.0737, 0.8018], ["H", "8f", 0.2445, 0.1974, 0.3487], ["O", "8f", 0.1473, 0.03, 0.4764], ["N", "4e", 0, 0.9862, 0.25], ["N", "8f", 0.0285, 0.3464, 0.5937], ["N", "8f", 0.0737, 0.3668, 0.2812], ["N", "8f", 0.1105, 0.283, 0.8694], ["N", "8f", 0.1223, 0.224, 0.3022], ["N", "8f", 0.2277, 0.4465, 0.9709], ["N", "8f", 0.233, 0.1582, 0.092]], "relaxed_in": "r²SCAN+rVV10", "before_relaxation": {"source": "a calculated one from the Materials Cloud three-dimensional crystals database, as copied in the data set Massive Atomic Diversity", "space_group": "C2/c", "cell": {"a": 7.396, "b": 9.043, "c": 14.147, "beta": 99.65}, "sites": [["C", "4e", 0, 0.115, 0.25], ["C", "8f", 0.0434, 0.4517, 0.9707], ["H", "4a", 0, 0, 0], ["H", "8f", 0.0765, 0.0926, 0.8032], ["H", "8f", 0.2448, 0.1812, 0.3498], ["O", "8f", 0.1466, 0.0233, 0.4753], ["N", "4e", 0, 0.9694, 0.25], ["N", "8f", 0.034, 0.3518, 0.5934], ["N", "8f", 0.0725, 0.3485, 0.2817], ["N", "8f", 0.1023, 0.2882, 0.871], ["N", "8f", 0.1205, 0.207, 0.3026], ["N", "8f", 0.2262, 0.4453, 0.9716], ["N", "8f", 0.2388, 0.1573, 0.0904]]}}, "values": {"formation_energy_eV_per_atom": 0.106, "energy_above_hull_meV_per_atom": 453, "cohesive_energy_eV_per_atom": 4.37, "band_gap_eV": 3.62, "gap_is_direct": true, "least_direct_gap_eV": 3.62, "density_g_per_cm3": 1.91, "volume_Å3_per_atom": 9.63, "magnetic_order": "none", "covalent_groups_of_non_metals_per_formula_unit": {"CH4N5": 1, "C2HN8O2": 1}, "dimensions_of_bonding": 1, "is_polar": false, "nearest_neighbours_Å": {"H–N": 1.01, "H–O": 1.21, "N–N": 1.27, "C–N": 1.31, "O–N": 1.31}, "neighbours": {"C1": "3 N (1 at 1.31 and 2 at 1.34 Å)", "C2": "2 N at 1.33 and 1.35 Å and 1 C at 1.43 Å", "H1": "2 O at 1.21 Å (180° apart)", "H2": "1 N at 1.01 Å, facing 1 N at 2.09 Å (N–H···N 142°)", "H3": "1 N at 1.05 Å, facing 1 N at 1.78 Å (N–H···N 169°)", "O": "1 H at 1.21 Å and 1 N at 1.31 Å", "N1": "2 H at 1.01 Å (116° apart) and 1 C at 1.31 Å", "N2": "1 N at 1.33 Å and 1 C at 1.33 Å (N–N–C 106°)", "N3, N4 and N7": "2 N at 1.27 to 1.35 Å (106 to 111° apart)", "N5": "1 H at 1.05 Å, 1 C at 1.34 Å and 1 N at 1.35 Å (C–N–N 110°)", "N6": "1 O at 1.31 Å, 1 N at 1.33 Å and 1 C at 1.35 Å"}, "lowest_mixture_of_other_formulas": [{"formula": "N2", "space_group": "P4_2/mnm", "share_of_atoms": 0.5, "formation_energy_eV_per_atom": -0.047, "structure_is_from": "the Materials Project"}, {"formula": "NH4CH2O2N", "space_group": "Ibam", "share_of_atoms": 0.299, "formation_energy_eV_per_atom": -0.731, "structure_is_from": "the Materials Project"}, {"formula": "NH4HCO3", "space_group": "Pccn", "share_of_atoms": 0.109, "formation_energy_eV_per_atom": -0.965, "structure_is_from": "the Materials Project"}, {"formula": "C", "share_of_atoms": 0.092}], "energy_above_that_mixture_meV_per_atom": 453}, "notes_on_the_results": {"notes": ["The strongest bonds, judged by their lengths, form chains and separate CH₄N₅ groups, and the shortest contact between those is H–N at 1.78 Å. Between atoms other than H it is N–N at 2.81 Å.", "No moments survive from a start with parallel spins.", "The band gap is direct, at Γ."]}, "run_times": {"relaxation_and_ground_state": ["The learned potential PET-MAD, first guess at the structure, which DFT may not use (46 atoms): 19 s on 4 vCPUs (AMD EPYC).", "r²SCAN+rVV10 single point (46 atoms, 24 k-points, spin-polarised): 9 s on 16 vCPUs (Intel Xeon).", "r²SCAN+rVV10 relaxation, 2 runs (46 atoms): 31 s (100 k-points, 2 steps) and 36 s (24 k-points, 12 steps) on 16 vCPUs (Intel Xeon).", "r²SCAN+rVV10 single point with band energies, 2 runs (46 atoms, 24 k-points): 8 s (bands at 5 k-points) and 11 s (bands at 80 k-points) on 16 vCPUs.", "Together these used 27 vCPU-minutes."]}}